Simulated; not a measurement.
{"material": "amorphous Ge₀.₉Zr₀.₁O₂ on monolayer MoS₂", "family": "amorphous insulators on monolayer channels", "design": {"channel": "MoS2", "host": "Ge", "guest": "Zr", "share": 0.1, "nitrogen": 0}, "what": "one cell of amorphous Ge₀.₉Zr₀.₁O₂", "formula": "Zr4Ge34O76", "method": "Quenched from the melt with the learned potential PET-MAD, which also gave the vibrations, and relaxed with its cell in r²SCAN (our DFT code). The gap with vibrations is from one snapshot, so its difference from the gap at rest is noisy. A gap is at Γ. It passes over one filled level for every 20 anions, and up to as many empty ones that are spread over fewer than ten atoms. The optical permittivity is from r²SCAN in VASP.", "check_against_measurements": {"summary": "This method failed its check, against 20 barriers for holes by photoemission on MoS₂ and WS₂ of one or more layers. A change of insulator was 1.31 eV off (root mean square), where 0.5 was allowed and predicting no change gives 1.28. The values were 1.0 eV off, and the worst, one each of TiO₂ and ZnO, 2.5 eV. Three changes of channel on silica were 0.95 eV off, against 0.57. Six conduction edges by internal photoemission were from 0.4 eV too low to 1.4 eV too high. These figures are from before hydrogen was tethered to the anions in the melt. The channel's gap, which the barrier for electrons subtracts, is unchecked, as are the density, the permittivity and the bonds.", "properties": {}}, "caveats": ["By our own rule, a cell is partly crystallised if its cations' strongest Bragg peak is over half a perfect crystal's. Glassy ones have 0.15 to 0.4 of it, and some lie between.", "The hybrid's gaps of these glasses can miss those of real films by about 2 eV either way. Silica's is 9.9 eV against a measured 8.9 (Afanas'ev and Stesmans, 2000)."], "quench_ps": 13.8, "partly_crystallised": false, "density_g_cm3": 3.618, "optical_permittivity_zz": 2.714, "gap_ev": {"r2scan": 3.499, "hse06": 4.661, "dielectric_dependent_pbe0": 6.655, "dielectric_dependent_pbe0_with_vibrations": 6.335}, "cations": {"Ge": {"anions_around": 4.235, "median_bond_angstrom": 1.759}, "Zr": {"anions_around": 6.0, "median_bond_angstrom": 2.07}}, "largest_force_left_ev_angstrom": 0.041, "structure_from_learned_potential": {"lattice_angstrom": [[12.238, 0.0, 0.0], [0.0, 12.238, 0.0], [0.0, 0.0, 12.238]], "sites_fractional": [["Zr", 0.222, 0.2145, 0.0535], ["Ge", 0.3014, 0.833, 0.7212], ["Ge", 0.6821, 0.1227, 0.353], ["Ge", 0.381, 0.3834, 0.2017], ["Ge", 0.5244, 0.8737, 0.6254], ["O", 0.8761, 0.4069, 0.7571], ["O", 0.4275, 0.5012, 0.1338], ["O", 0.8932, 0.2011, 0.6166], ["Ge", 0.9845, 0.4947, 0.3336], ["O", 0.661, 0.5615, 0.557], ["O", 0.3659, 0.7118, 0.2711], ["O", 0.0633, 0.3538, 0.1428], ["Ge", 0.8692, 0.0741, 0.1831], ["O", 0.0512, 0.6843, 0.5789], ["O", 0.2611, 0.8933, 0.8436], ["O", 0.3426, 0.5609, 0.9165], ["O", 0.3481, 0.9439, 0.3785], ["O", 0.1896, 0.58, 0.4132], ["O", 0.4742, 0.9729, 0.91], ["Ge", 0.3279, 0.8602, 0.4888], ["O", 0.1536, 0.4648, 0.8083], ["Ge", 0.8782, 0.5761, 0.0229], ["Ge", 0.764, 0.8599, 0.6565], ["Ge", 0.4526, 0.9872, 0.2875], ["O", 0.8172, 0.7944, 0.7675], ["O", 0.3469, 0.3335, 0.8572], ["O", 0.6629, 0.2142, 0.0355], ["O", 0.6905, 0.9819, 0.9531], ["O", 0.4555, 0.8029, 0.5175], ["Ge", 0.3821, 0.2647, 0.4233], ["O", 0.1185, 0.8032, 0.2432], ["Ge", 0.0423, 0.9064, 0.3055], ["Ge", 0.7159, 0.3532, 0.0304], ["O", 0.6569, 0.4374, 0.1245], ["O", 0.9772, 0.8446, 0.4177], ["O", 0.8631, 0.083, 0.0402], ["O", 0.4923, 0.0103, 0.5822], ["Zr", 0.6907, 0.5666, 0.2301], ["O", 0.8464, 0.6968, 0.9541], ["Zr", 0.209, 0.6773, 0.2752], ["O", 0.2574, 0.4346, 0.2613], ["Ge", 0.6559, 0.2515, 0.774], ["O", 0.2883, 0.075, 0.9987], ["Ge", 0.5261, 0.1413, 0.6211], ["Ge", 0.7019, 0.6787, 0.4945], ["O", 0.8356, 0.593, 0.1555], ["O", 0.8388, 0.978, 0.6359], ["O", 0.6529, 0.4723, 0.3557], ["O", 0.4534, 0.3254, 0.3133], ["Ge", 0.1905, 0.6534, 0.5615], ["Ge", 0.9021, 0.3465, 0.6283], ["O", 0.6733, 0.1586, 0.6257], ["O", 0.3266, 0.1034, 0.7747], ["O", 0.7065, 0.6921, 0.3578], ["O", 0.4761, 0.2405, 0.5301], ["O", 0.3544, 0.0585, 0.2129], ["Ge", 0.7991, 0.1028, 0.5765], ["O", 0.7959, 0.4793, 0.9507], ["O", 0.5855, 0.6714, 0.1715], ["O", 0.304, 0.3726, 0.4772], ["O", 0.0693, 0.559, 0.233], ["O", 0.7061, 0.5914, 0.7839], ["O", 0.0363, 0.3844, 0.6104], ["O", 0.6511, 0.8062, 0.575], ["O", 0.3587, 0.2778, 0.1126], ["O", 0.4058, 0.7285, 0.0556], ["O", 0.1359, 0.0021, 0.3549], ["O", 0.9313, 0.1877, 0.2445], ["Ge", 0.2641, 0.4437, 0.8951], ["Ge", 0.9308, 0.3152, 0.1819], ["Ge", 0.749, 0.4566, 0.8048], ["O", 0.7731, 0.0553, 0.4449], ["O", 0.2109, 0.4125, 0.026], ["O", 0.6781, 0.2525, 0.406], ["O", 0.634, 0.9268, 0.7285], ["O", 0.0709, 0.396, 0.3943], ["O", 0.9265, 0.604, 0.4028], ["Ge", 0.9551, 0.7204, 0.4816], ["Ge", 0.1572, 0.4124, 0.6754], ["Ge", 0.1098, 0.4902, 0.1039], ["Zr", 0.6766, 0.3992, 0.4893], ["O", 0.8299, 0.7416, 0.5522], ["O", 0.5468, 0.0696, 0.3559], ["O", 0.6612, 0.36, 0.8838], ["O", 0.6232, 0.7739, 0.899], ["O", 0.7322, 0.0772, 0.2271], ["O", 0.8525, 0.3151, 0.0647], ["O", 0.1595, 0.2242, 0.8979], ["O", 0.2763, 0.9203, 0.6083], ["O", 0.68, 0.3683, 0.6877], ["O", 0.2177, 0.5153, 0.5977], ["Ge", 0.2075, 0.437, 0.3976], ["Ge", 0.353, 0.5964, 0.0539], ["Ge", 0.4726, 0.7518, 0.1824], ["Ge", 0.3375, 0.0093, 0.8858], ["O", 0.0169, 0.5454, 0.0093], ["O", 0.2188, 0.6066, 0.1137], ["O", 0.8824, 0.4135, 0.2766], ["O", 0.5141, 0.8858, 0.21], ["O", 0.1577, 0.1511, 0.1879], ["O", 0.4464, 0.8272, 0.7369], ["O", 0.9412, 0.9566, 0.2188], ["Ge", 0.2332, 0.0861, 0.2891], ["Ge", 0.7446, 0.7092, 0.8572], ["O", 0.8346, 0.4006, 0.5161], ["O", 0.2247, 0.2854, 0.6733], ["Ge", 0.5963, 0.9123, 0.873], ["O", 0.5231, 0.1966, 0.755], ["Ge", 0.7412, 0.1139, 0.9699], ["Ge", 0.2614, 0.2283, 0.7991], ["O", 0.2824, 0.1672, 0.3983], ["O", 0.2329, 0.7572, 0.4571], ["O", 0.2507, 0.706, 0.6847], ["O", 0.7547, 0.1643, 0.8327]]}, "structure_after_r2scan": {"lattice_angstrom": [[12.502, 0.133, -0.118], [0.133, 11.953, -0.386], [-0.118, -0.386, 12.455]], "sites_fractional": [["Zr", 0.2048, 0.2211, 0.0472], ["Ge", 0.308, 0.8303, 0.7193], ["Ge", 0.6725, 0.1179, 0.3501], ["Ge", 0.3661, 0.3957, 0.2242], ["Ge", 0.5247, 0.8691, 0.6261], ["O", 0.8915, 0.3976, 0.7587], ["O", 0.4177, 0.4917, 0.139], ["O", 0.8835, 0.1916, 0.6003], ["Ge", 0.9929, 0.4996, 0.3315], ["O", 0.665, 0.5686, 0.5507], ["O", 0.3627, 0.7136, 0.2842], ["O", 0.0663, 0.3507, 0.1304], ["Ge", 0.8639, 0.072, 0.1798], ["O", 0.0482, 0.7198, 0.5825], ["O", 0.2694, 0.8895, 0.8442], ["O", 0.339, 0.5614, 0.9266], ["O", 0.3537, 0.9637, 0.4011], ["O", 0.1565, 0.5967, 0.4219], ["O", 0.4765, 0.9682, 0.9184], ["Ge", 0.3325, 0.865, 0.492], ["O", 0.1672, 0.473, 0.7945], ["Ge", 0.8781, 0.5885, 0.0232], ["Ge", 0.7607, 0.8604, 0.6596], ["Ge", 0.4412, 0.9864, 0.2954], ["O", 0.8143, 0.7987, 0.7689], ["O", 0.3454, 0.327, 0.8703], ["O", 0.6697, 0.2178, 0.0293], ["O", 0.6891, 0.9755, 0.9523], ["O", 0.4542, 0.7956, 0.5177], ["Ge", 0.3776, 0.2647, 0.4205], ["O", 0.1132, 0.7954, 0.2506], ["Ge", 0.037, 0.9083, 0.3035], ["Ge", 0.726, 0.3549, 0.0215], ["O", 0.669, 0.4432, 0.1171], ["O", 0.9715, 0.8589, 0.4158], ["O", 0.8589, 0.0739, 0.0392], ["O", 0.4922, 0.0056, 0.5838], ["Zr", 0.7056, 0.5662, 0.2325], ["O", 0.8464, 0.7075, 0.9541], ["Zr", 0.2103, 0.6725, 0.2858], ["O", 0.2684, 0.4773, 0.3007], ["Ge", 0.663, 0.2454, 0.766], ["O", 0.2963, 0.0882, 0.9972], ["Ge", 0.5208, 0.1429, 0.619], ["Ge", 0.7074, 0.6831, 0.4905], ["O", 0.8369, 0.6097, 0.153], ["O", 0.831, 0.9766, 0.6329], ["O", 0.6918, 0.4664, 0.3526], ["O", 0.4485, 0.3351, 0.3236], ["Ge", 0.178, 0.6692, 0.5572], ["Ge", 0.9115, 0.3353, 0.6281], ["O", 0.6668, 0.1495, 0.6263], ["O", 0.3404, 0.0953, 0.7781], ["O", 0.7152, 0.6991, 0.3584], ["O", 0.4658, 0.2297, 0.5251], ["O", 0.3378, 0.0257, 0.2088], ["Ge", 0.787, 0.0942, 0.5665], ["O", 0.8039, 0.4836, 0.9487], ["O", 0.5763, 0.6509, 0.1955], ["O", 0.3014, 0.3713, 0.4882], ["O", 0.0713, 0.5586, 0.232], ["O", 0.7252, 0.5854, 0.7753], ["O", 0.0491, 0.3356, 0.618], ["O", 0.6509, 0.8067, 0.573], ["O", 0.3153, 0.2853, 0.1469], ["O", 0.4073, 0.7239, 0.0746], ["O", 0.1303, 0.0105, 0.3437], ["O", 0.9304, 0.1909, 0.2345], ["Ge", 0.2624, 0.4445, 0.8934], ["Ge", 0.9363, 0.3147, 0.1696], ["Ge", 0.765, 0.4494, 0.8034], ["O", 0.7492, 0.0359, 0.44], ["O", 0.1977, 0.4135, 0.0127], ["O", 0.6801, 0.2474, 0.4194], ["O", 0.6295, 0.9249, 0.732], ["O", 0.0745, 0.3971, 0.391], ["O", 0.9291, 0.6104, 0.4039], ["Ge", 0.953, 0.7365, 0.4801], ["Ge", 0.163, 0.3987, 0.6691], ["Ge", 0.1056, 0.4953, 0.0988], ["Zr", 0.699, 0.4051, 0.4883], ["O", 0.831, 0.7483, 0.5524], ["O", 0.5341, 0.0878, 0.3399], ["O", 0.6759, 0.3585, 0.8779], ["O", 0.6237, 0.7652, 0.8894], ["O", 0.7311, 0.083, 0.2259], ["O", 0.8611, 0.3135, 0.052], ["O", 0.1591, 0.2177, 0.8839], ["O", 0.2812, 0.9208, 0.6154], ["O", 0.6984, 0.3607, 0.6863], ["O", 0.1816, 0.5084, 0.5797], ["Ge", 0.201, 0.45, 0.4282], ["Ge", 0.3494, 0.5931, 0.0644], ["Ge", 0.4707, 0.742, 0.2029], ["Ge", 0.3443, 0.0088, 0.8898], ["O", 0.0144, 0.5553, 0.0108], ["O", 0.2177, 0.6044, 0.1202], ["O", 0.8928, 0.4223, 0.2637], ["O", 0.5164, 0.8762, 0.2372], ["O", 0.1449, 0.1335, 0.1628], ["O", 0.4503, 0.8221, 0.7334], ["O", 0.9345, 0.9529, 0.2177], ["Ge", 0.2205, 0.0857, 0.2692], ["Ge", 0.7501, 0.7097, 0.8526], ["O", 0.8527, 0.4071, 0.5246], ["O", 0.2483, 0.2801, 0.6743], ["Ge", 0.5938, 0.9068, 0.8714], ["O", 0.525, 0.2115, 0.7489], ["Ge", 0.7425, 0.1085, 0.9639], ["Ge", 0.2675, 0.2206, 0.7992], ["O", 0.2728, 0.1841, 0.3677], ["O", 0.2346, 0.7654, 0.4569], ["O", 0.2554, 0.6999, 0.6752], ["O", 0.752, 0.1496, 0.8281]]}, "run_times": ["r²SCAN and HSE06 on the channel in our DFT code, 2 runs (3 to 12 atoms): 8 to 30 s each on 16 vCPUs (AMD EPYC, Intel Xeon).", "melt, quench and vibrations of the glass with PET-MAD, 6 runs (114 atoms): 2,086 to 2,244 s each on 4 vCPUs (AMD EPYC).", "r²SCAN relaxation of the glass in our DFT code, 6 runs (114 atoms): 181 to 609 s each on 16 vCPUs (AMD EPYC, Intel Xeon).", "levels of the glass in our DFT code, once with HSE06 and twice with dielectric-dependent PBE0, 6 runs (114 atoms): 412 to 1,887 s each on 16 vCPUs (AMD EPYC, Intel Xeon).", "melt and quench of the film with PET-MAD, 16 runs (135 atoms): 2,010 to 2,545 s each on 4 vCPUs (AMD EPYC).", "relaxation of the sheet on the film with PET-MAD and D3, 16 runs (171 atoms): 427 to 682 s each on 4 vCPUs (AMD EPYC).", "r²SCAN+rVV10 relaxation of the stack in our DFT code, 16 runs (171 atoms): 68 to 166 s each on 16 vCPUs (AMD EPYC, Intel Xeon)."]}